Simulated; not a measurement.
{"subject": "A step of wet etching: the Ge–H bond of GeH₃–H, attacked in water by H₂O₂ with NH₃, as an oxidant, with 3 further water molecules", "context": "The molecule can be a dissolved product of etching. The etchant is met in the SC-1 clean. Clusters and etchants are crossed systematically, so this needn't be a workable etch, and one step's rate isn't a film's etch rate.", "cluster_smiles": "[GeH3:1][H:2]", "etchant_smiles": "[OH:3][OH:4].N", "numbered_atoms": "1 is the centre, 2 leaves it, and 3 or an atom like it attacks, and parts from 4. Protons on N, O, S and halogens are free to move, so the names are of the starting forms.", "total_charge": 0, "method": {"search": "A learned potential (OrbMol-v2), with a correction for the solvent that we fitted to DFT, searched at random for the complexes, intermediates and saddles, with protons passing directly or by way of the other molecules. It kept only paths on which the named etchant breaks the named bond, though a water may bind the centre too, and which leave the cluster's other bonds whole. So an attack by another of the molecules, on another bond or on a capping group may be faster. Most of that search ran on a quicker network that we taught to copy the potential, which then refined the lowest. All structures are closed shells, so no path by way of radicals, or of the solid's own electrons and holes, was searched.", "structures_and_vibrations": "B3LYP-D4 in PySCF, in a C-PCM continuum of water with SMD's radii (but at least 2 Å for metals), then converged the lowest candidates, followed each saddle downhill to both its ends by relaxations in short steps, and gave the vibrations, by differences of its forces. Its basis is def2-SVP on H to F, and def2-TZVP on heavier atoms without the main groups' f functions, with diffuse functions on N, chalcogens and halogens. Every structure, vibration and energy here is from DFT or beyond. ", "energies": "Final energies are single points by PySCF, in the def2-TZVPD basis with density fitting, in SMD's continuum of water at 25 °C, with SMD18's radii for Br and I and at least 2 Å for each metal. Elements past Kr have def2's scalar-relativistic core potentials, and there is no other relativity, no spin–orbit coupling and no counterpoise correction. The second continuum is C-PCM, with 1.2 times the van der Waals radii (1.32 Å for H, and at least 2.4 Å for metals) and no surface tensions. The values in a vacuum are on the same structures. There most ions with two or more negative charges don't bind their last electrons, which only the basis holds in. CCSD(T) is a composite estimate of its basis limit in a vacuum, with ωB97M-V's solvation energy added: Hartree–Fock in quadruple zeta, MP2's correlation extrapolated from triple and quadruple zeta (both by PySCF), and Psi4's DLPNO-CCSD(T) less its local MP2 in triple zeta, with its normal cut-offs, but for a tight one on pairs and looser ones on triples. The bases are jun-cc-pV(n+d)Z for H, B to F and Al to Cl, cc-pwCVnZ for the d block, and aug-cc-pwCVnZ less its highest diffuse shell for the heavier p block, with core potentials from Cu on. The d block's outer cores and the heavier p block's d shells are correlated, and other cores are frozen. On 14 small reactions of ours, the local approximation was 0.014 eV (0.6% of their mean size) from canonical CCSD(T) on average, and at most 0.04 eV (3%), and bound every complex a little too weakly.", "charges_and_bond_orders": "Charges, Wiberg's bond orders (both in intrinsic atomic orbitals) and frontier levels are ωB97M-V's in SMD. Atoms are numbered by their lines in that point's own structure, and angles are in degrees.", "free_energies": "A free energy adds to each method's energy the zero-point and thermal terms of a rigid rotor and harmonic oscillator, with Grimme's free-rotor entropy for soft modes, at 1 mol/L. Each state is the lowest arrangement that was found for it, with no symmetry number or entropy of conformers, so values are for one bond. Changes of conformer and of hydrogen bonds, the moves of protons away from an intermediate's centre or within the reactants' and products' complexes, and a metal's uptake of water are all taken to be fast.", "barriers_and_rates": "The barrier is the largest rise in free energy along the path, from the separate reactants, their complex, or any intermediate that is reached before that rise's top. B3LYP-D4, with estimated thermal terms, judges which minima off the path are so reached. But where such a minimum seemed deep enough to raise the barrier, and its way in lay within about 30 kJ/mol of that top, ωB97M-V at 25 °C settles it for all methods. Every method's barrier is along the path that is lowest by ωB97M-V, which needn't be its own lowest. Rates are Eyring's, with no tunnelling or recrossing. The continuum is that of pure water at 25 °C at every temperature, which is a rough stand-in for a hot or concentrated bath, and its own entropy is counted in the energy. Bringing molecules together costs a gas's entropy here, so a barrier from the separate reactants probably grows too fast with temperature, by roughly 15 kJ/mol in 100 K, and these rates give no reliable activation energy."}, "known_errors": "These calculations missed their check against measurements, in every method. On 31 measured rates of molecules in water, ωB97M-V's barriers are 13 kJ/mol (17%) off on average, which is over a hundredfold in rate. It orders 49 of 53 clearly different pairs of molecules' rates rightly, but its differences are about as far off as the measured ones are large. Against 19 etch rates of Si, Ge and their compounds, each taken as one site's barrier, it's 27 kJ/mol (30%) off, and orders only 16 of 21 clear pairs rightly, so it doesn't predict selectivities. Its 22 activation energies are 30 kJ/mol (51%) too low on average. No molecule tested an oxidation, fluoride's attack on Si, or any bond of Si or Ge but Si–O, and nothing tested HfO₂, ZrO₂, a low-k film or any III–V compound but AlN. For bonds of Ge, ωB97M-V rightly makes SiGe slower than Si in TMAH, but with a barrier 40 kJ/mol (46%) too high. That of Ge in H₂O₂ is 57 (83%) too high, which wrongly makes it slower than Si there, though it really etches far faster. In our oxidations by peroxides, ωB97M-V is on average 14 kJ/mol (about 12% of the barrier) above CCSD(T) at 100 highest saddles whose O–O is over 1.7 Å, by up to 49, but on average level with it at 292 shorter ones. So a barrier with a long O–O is probably too high, and its choice between two mechanisms with unlike O–O lengths is unreliable. The products' complex is the lowest oxidised form that was found, which may lie further steps beyond the last saddle. In our own tests, three new searches in place of the one, with an earlier and less thorough way of following them up, moved 102 barriers by 4 kJ/mol (6%) on average, 13 of them by over 10, and by at most 26. Converging and vibrating the structures again in a triple-zeta basis on every atom moved 21 smaller cases' barriers by 1.2 kJ/mol (1.4%) on average, and by at most 4. The forces leave out the grid's response. Adding it, on a finer grid, moved 34 structures' free energies by 0.3 kJ/mol on average (0.4% of a typical barrier), and by at most 3.", "separate_reactants": {"about": "The zero of every level is the cluster alone at 1 mol/L, and the etchant together with its waters at 1 mol/L, each in the continuum. That leaves out the coming together of NH₃ and H₂O₂ from a dilute bath, whose free energy is +3 kJ/mol by ωB97M-V at 1 mol/L, from three waters round each.", "cluster": {"centre": "Ge1", "centre's_charge": 0.4, "centre's_neighbours": [{"atoms": "Ge1–H2", "group": "H, which leaves", "length_ang": 1.539, "bond_order": 0.97, "charge": -0.1}, {"atoms": "Ge1–H3", "group": "H", "length_ang": 1.539, "bond_order": 0.97, "charge": -0.1, "angle_from_the_leaving_atom": 110}, {"atoms": "Ge1–H4", "group": "H", "length_ang": 1.539, "bond_order": 0.97, "charge": -0.1, "angle_from_the_leaving_atom": 109}, {"atoms": "Ge1–H5", "group": "H", "length_ang": 1.539, "bond_order": 0.97, "charge": -0.1, "angle_from_the_leaving_atom": 109}], "highest_filled_eV": -11.562, "lowest_empty_eV": 1.465}, "etchant_with_its_waters": {"molecules": "H₂O₂ + NH₃ + 3 H₂O", "highest_filled_eV": -10.094}}, "mechanism": "oxidation in one step", "lowest_path_found": [{"point": "the reactants' complex", "molecules": "H₂O₂ + GeH₄ + NH₃ + 3 H₂O", "free_energy_at_25_C_kJ_per_mol": {"ωB97M-V": 24.3, "PBE0-D3(BJ)": 22.4, "r²SCAN-D4": 24.3, "LC-ωPBE-D3(BJ)": 23.5, "CCSD(T)": 25.8, "ωB97M-V in C-PCM": 34.3}, "energy_without_thermal_terms_by_ωB97M-V_kJ_per_mol": -17.5, "centre": "Ge1", "centre's_charge": 0.39, "centre's_neighbours": [{"atoms": "Ge1–H2", "group": "H, which leaves", "length_ang": 1.539, "bond_order": 0.97, "charge": -0.1}, {"atoms": "Ge1–H9", "group": "H", "length_ang": 1.536, "bond_order": 0.97, "charge": -0.1, "angle_from_the_leaving_atom": 110}, {"atoms": "Ge1–H10", "group": "H", "length_ang": 1.54, "bond_order": 0.97, "charge": -0.09, "angle_from_the_leaving_atom": 109}, {"atoms": "Ge1–H11", "group": "H", "length_ang": 1.539, "bond_order": 0.97, "charge": -0.09, "angle_from_the_leaving_atom": 109}]}, {"point": "saddle 1", "what": "Between the two ends of its descents, Ge1–O3 forms, H2–O3 forms, Ge1–H2 breaks, O3–O4 breaks and H12 moves from N5 to O4.", "unstable_mode_per_cm": "770i", "that_mode_mostly_changes": ["H2–O3", "Ge1–H2", "O3–O4"], "free_energy_at_25_C_kJ_per_mol": {"ωB97M-V": 164.0, "PBE0-D3(BJ)": 134.3, "r²SCAN-D4": 97.8, "LC-ωPBE-D3(BJ)": 186.3, "CCSD(T)": 141.8, "ωB97M-V in C-PCM": 179.1}, "energy_without_thermal_terms_by_ωB97M-V_kJ_per_mol": 122.6, "centre": "Ge1", "centre's_charge": 0.43, "centre's_neighbours": [{"atoms": "Ge1–H2", "group": "H, which leaves", "length_ang": 1.662, "bond_order": 0.59, "charge": 0.07}, {"atoms": "Ge1–O3", "group": "O(O)", "length_ang": 2.796, "bond_order": 0.19, "charge": -0.61, "hydrogen_bonds_accepted": 2, "angle_from_the_leaving_atom": 15}, {"atoms": "Ge1–H9", "group": "H", "length_ang": 1.537, "bond_order": 0.96, "charge": -0.09, "angle_from_the_leaving_atom": 109}, {"atoms": "Ge1–H10", "group": "H", "length_ang": 1.538, "bond_order": 0.96, "charge": -0.08, "angle_from_the_leaving_atom": 108}, {"atoms": "Ge1–H11", "group": "H", "length_ang": 1.541, "bond_order": 0.96, "charge": -0.08, "angle_from_the_leaving_atom": 106}], "other_changing_bonds": [{"atoms": "H2–O3", "length_ang": 1.272, "bond_order": 0.36}, {"atoms": "O3–O4", "length_ang": 1.818, "bond_order": 0.57}]}, {"point": "the products' complex", "molecules": "GeH₄O + NH₃ + 4 H₂O", "free_energy_at_25_C_kJ_per_mol": {"ωB97M-V": -334.9, "PBE0-D3(BJ)": -332.8, "r²SCAN-D4": -331.7, "LC-ωPBE-D3(BJ)": -335.0, "CCSD(T)": -344.7, "ωB97M-V in C-PCM": -328.6}, "energy_without_thermal_terms_by_ωB97M-V_kJ_per_mol": -383.9, "centre": "Ge1", "centre's_charge": 0.82, "centre's_neighbours": [{"atoms": "Ge1–H2", "group": "H(O), which leaves", "length_ang": 2.424, "bond_order": 0, "charge": 0.37}, {"atoms": "Ge1–O3", "group": "OH", "length_ang": 1.821, "bond_order": 0.73, "charge": -0.83, "hydrogen_bonds_accepted": 2}, {"atoms": "Ge1–H9", "group": "H", "length_ang": 1.534, "bond_order": 0.95, "charge": -0.1}, {"atoms": "Ge1–H10", "group": "H", "length_ang": 1.539, "bond_order": 0.94, "charge": -0.11}, {"atoms": "Ge1–H11", "group": "H", "length_ang": 1.538, "bond_order": 0.94, "charge": -0.11}]}], "barrier": {"at_25_C_kJ_per_mol": {"ωB97M-V": 164.0, "PBE0-D3(BJ)": 134.3, "r²SCAN-D4": 97.8, "LC-ωPBE-D3(BJ)": 186.3, "CCSD(T)": 141.8, "ωB97M-V in C-PCM": 179.1}, "range_over_the_methods_kJ_per_mol": 88.5, "that_range_as_percent_of_ωB97M-V's_barrier": 54, "by_ωB97M-V_it_runs": "from the separate reactants to saddle 1", "its_parts_by_ωB97M-V_kJ_per_mol": {"energy_in_a_vacuum": 165.4, "the_continuum": -42.8, "zero_point_energy": -1.5, "thermal_enthalpy": -0.2, "minus_T_times_entropy": 43.1}, "the_same_rise_by_the_structures'_B3LYP-D4_kJ_per_mol": 124.7}, "rates": [{"celsius": 25, "barrier_by_ωB97M-V_kJ_per_mol": 164.0, "log10_of_the_rate_per_second_with_1_mol_per_L_of_etchant_with_its_parts_together": {"ωB97M-V": -15.9, "PBE0-D3(BJ)": -10.7, "r²SCAN-D4": -4.3, "LC-ωPBE-D3(BJ)": -19.8, "CCSD(T)": -12.0, "ωB97M-V in C-PCM": -18.6}}, {"celsius": 80, "barrier_by_ωB97M-V_kJ_per_mol": 172.0, "log10_of_the_rate_per_second_with_1_mol_per_L_of_etchant_with_its_parts_together": {"ωB97M-V": -12.6, "PBE0-D3(BJ)": -8.2, "r²SCAN-D4": -2.8, "LC-ωPBE-D3(BJ)": -15.9, "CCSD(T)": -9.3, "ωB97M-V in C-PCM": -14.8}}], "net_reaction": {"about": "That bond's reaction with the neutral reagent, between separate molecules in the continuum with no explicit water, each at 1 mol/L but for water, which is pure. The path's own products may differ from these, as by taking up water. Against eight measured equilibria, ωB97M-V's net reactions are 28 kJ/mol (109%) too favourable for the four in which HF replaces a borate's OH, and 6 (47%) off on average for the rest.", "smiles": "OO + [GeH4] >> O + [OH][GeH3]", "free_energy_at_25_C_kJ_per_mol": {"ωB97M-V": -356.0, "PBE0-D3(BJ)": -351.0, "r²SCAN-D4": -351.1, "LC-ωPBE-D3(BJ)": -356.7, "CCSD(T)": -365.7, "ωB97M-V in C-PCM": -348.2}, "energy_without_thermal_terms_by_ωB97M-V_kJ_per_mol": -372.4}, "starts_in_the_search": 8892, "doubts": ["Some of these results are doubtful; see the notes after them."], "series": ["Ge–H, with H or SiH₃ on the centre, in which what changes is the number of SiH₃ groups on the centre", "Ge–H, with H or GeH₃ on the centre, in which what changes is the number of GeH₃ groups on the centre", "GeH₃–H with each etchant"], "structures_ang": {"the separate cluster": ["Ge 0.000 0.000 -0.001", "H 1.130 0.026 -1.045", "H -1.244 -0.674 -0.605", "H -0.348 1.440 0.415", "H 0.462 -0.792 1.236"], "the reactants' complex": ["Ge -0.528 1.638 -1.737", "H 0.467 2.168 -0.689", "O 0.876 -1.144 2.342", "O -0.481 -1.173 1.852", "N -1.204 1.367 2.049", "O 2.303 -0.190 0.272", "O 1.471 -1.629 -1.895", "O -0.711 -2.509 -0.523", "H -1.371 0.510 -1.122", "H -1.451 2.787 -2.185", "H 0.245 1.100 -2.954", "H 1.397 -0.806 1.558", "H -0.782 -0.185 1.928", "H -0.491 1.978 1.643", "H -2.073 1.558 1.544", "H -1.348 1.675 3.013", "H 2.040 -0.677 -0.552", "H 2.022 0.725 0.116", "H 1.176 -1.011 -2.581", "H 0.636 -1.962 -1.475", "H -0.647 -1.999 0.323", "H -1.545 -2.221 -0.925"], "saddle 1": ["Ge -2.866 0.961 -0.961", "H -1.295 1.493 -1.066", "O -0.115 1.328 -0.621", "O 1.662 1.425 -0.250", "N 0.272 -1.281 -1.141", "O 3.024 -0.642 0.745", "O -0.546 0.622 1.945", "O 0.709 -1.850 1.669", "H -2.864 -0.574 -0.893", "H -3.481 1.576 0.307", "H -3.580 1.461 -2.232", "H 1.130 -1.449 -1.675", "H 1.941 1.677 -1.144", "H 0.369 -1.700 -0.193", "H -0.519 -1.708 -1.633", "H 0.108 -0.227 -1.011", "H 2.526 0.134 0.352", "H 3.638 -0.250 1.384", "H -1.506 0.618 2.070", "H -0.414 0.922 0.999", "H 0.195 -1.032 1.871", "H 1.612 -1.504 1.478"], "the products' complex": ["Ge 2.402 -1.201 1.434", "H 1.021 -0.213 -0.296", "O 0.915 -0.455 0.694", "O -1.424 2.378 -0.896", "N 1.027 0.281 -1.876", "O -1.525 -1.588 0.721", "O -2.570 -0.145 -1.366", "O -0.080 1.919 1.546", "H 2.005 -1.472 2.891", "H 2.719 -2.496 0.666", "H 3.550 -0.183 1.322", "H 0.683 -0.428 -2.527", "H -0.974 2.255 -0.031", "H 1.933 0.595 -2.230", "H 0.386 1.077 -1.934", "H -1.853 1.511 -1.070", "H -0.595 -1.235 0.748", "H -1.433 -2.531 0.520", "H -2.241 -0.705 -0.618", "H -3.534 -0.138 -1.269", "H 0.304 1.033 1.317", "H -0.716 1.741 2.255"]}, "notes_on_the_results": {"doubts": ["The structures' own method gives a barrier 39 kJ/mol lower, so ωB97M-V's own saddle may lie elsewhere."]}, "run_times": ["search by a learned potential (OrbMol-v2) plus a model of solvation, 2 runs (17 to 22 atoms): 508 to 1,204 s each on 16 vCPUs (AMD EPYC).", "convergence of saddles, with the descents to their ends, by B3LYP-D4 in C-PCM water, in PySCF (22 atoms): 575 s on 8 vCPUs (AMD EPYC).", "relaxation of the lowest candidates by B3LYP-D4 in C-PCM water, in PySCF, 2 runs (22 atoms): 231 to 292 s each on 8 vCPUs (Intel Xeon).", "vibrations by B3LYP-D4 in C-PCM water, in PySCF, 4 runs (17 to 22 atoms): 131 to 373 s each on 16 vCPUs (AMD EPYC, Intel Xeon).", "search by a learned potential (OrbMol-v2) plus a model of solvation, 4 runs (3 to 6 atoms): 10 to 60 s each on 4 vCPUs (AMD EPYC).", "relaxation of the lowest candidates by B3LYP-D4 in C-PCM water, in PySCF, 5 runs (3 to 17 atoms): 17 to 174 s each on 4 vCPUs (AMD EPYC).", "vibrations by B3LYP-D4 in C-PCM water, in PySCF, 4 runs (3 to 6 atoms): 7 to 29 s each on 4 vCPUs (AMD EPYC).", "def2-TZVPD single points in PySCF, in four functionals in SMD water, and in ωB97M-V also in C-PCM and a vacuum, 8 runs (3 to 22 atoms): 18 to 494 s each on 4 vCPUs (AMD EPYC)."]}